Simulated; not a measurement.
{"material": "amorphous SiO₂/largely crystalline HfO₂ with an oxide layer of Ge, at 10.9×10¹⁴ cations/cm²", "family": "thinner and thicker dipole layers between amorphous silica and largely crystalline hafnia", "design": {"dopant": "Ge", "codopant": null, "share": 50, "cations": 12}, "added_cations_1e14_per_cm2": {"Ge": 10.88}, "method": "Learned potentials made this structure. NEP89 quenched the two films, and PET-MAD relaxed them, and then, with every mass set to 25 u, melted the middle of the stack at 5000 K, held it at 3200 K for 4.5 ps, cooled it to 1400 K in 9 ps and then to 100 K, and relaxed it. r²SCAN at 500 eV (PAW, Γ point, dipole correction) then relaxed it for up to 12 steps, towards 0.12 eV/Å. Atoms tagged 0 stayed where the potentials put them, and those tagged 2 moved as one body. The undoped stacks' and crystalline oxides' values were calculated beforehand in the DFT code, with the same PAW files. A threshold shift is the vacuum step of a blank, which is the same stack with a layer of HfO₂, less this stack's. The blank's layer has as many cations as this one. What HSE06 adds to the blank is taken from a blank with eight. No cell was tested for whether bonds still join the silica to the hafnia.", "check_against_measurements": "At this dose the method failed its check. With La, Al and Y, mean shifts from the blank were 0.37 V off, where predicting no shift gives 0.29, though the three came out in the measured order. From the stack with no layer, which wasn't the check's zero, they were 0.20 V off. The measured values were interpolated or scaled from other doses, and the other elements and quantities are unchecked at this one. No measured shift was compared for Ge.", "limits": "There is no silicon channel, gate metal or fixed charge, and the layer was put at the interface by hand. The potentials have no explicit long-range electrostatics. PET-MAD's energies favour large dipoles more than r²SCAN's do, so it probably exaggerates differences between layers. The slab's free faces can set its gap. The melt's height is fixed by an assumed volume for each oxide, which the added thickness mostly repeats.", "note": "This is one small glass. Its step scatters from glass to glass by 0.6 to 1.2 V, depending on the layer, so only the mean of many is a prediction. A state's shares are as the DFT code divides it among the atoms, and another division would give other shares.", "zero_of_the_shifts": "The blank only adds HfO₂ to HfO₂, which should shift nothing, yet its vacuum step lies 0.41 ± 0.05 V from that of the stack with no layer, for an unknown cause. So the zero of these shifts is unsure by about that much, and those from the blank were mostly more negative than the measured ones. This layer's mean shift is negative from the blank and positive from the stack with no layer, so the calculation doesn't show which way it moves a threshold.", "threshold_shift_of_all_cells_V": {"mean": -0.323, "standard_error": 0.074, "cells": 127, "mean_from_the_stack_with_no_layer": 0.088}, "r2SCAN": {"vacuum_step_hafnia_less_silica_eV": -0.138, "slab_gap_eV": 2.762, "highest_filled_state_shares": {"O": 0.95, "Si": 0.01, "Hf": 0.04, "Ge": 0.0}, "lowest_empty_state_shares": {"O": 0.57, "Si": 0.04, "Hf": 0.03, "Ge": 0.36}, "threshold_shift_V": -1.209, "largest_force_left_eV_per_angstrom": 0.052, "dopants": {"Ge": {"effective_coordination_number": 4.05, "oxygen_bond_angstrom": 1.774, "share_of_its_oxygens_on_Si": 0.3, "share_of_its_oxygens_on_Hf": 0.46}}, "Si_O_Si_bridges": 39, "oxygens_on_one_Si": 18, "O_O_bonds": 0}, "HSE06_on_that_structure": {"vacuum_step_hafnia_less_silica_eV": -0.189, "slab_gap_eV": 3.907}, "structure_from_the_learned_potentials": {"cell_angstrom": [10.5, 10.5, 30.0], "elements": "O Si Si Si O O O Si O O O O O O O Si O O Si Si O O Si O O Si O O Si O Si O Si O Si O O O Si O O O O O Si Si O O O Si O O O O Si O O Si O O O O O Si O Si O Si Si Si O O O O Hf O O O Hf Hf O Hf O Hf Hf O O Hf O O O O Hf O O O O Hf Hf O O O Hf O O Hf O O O O Hf O Hf Hf O O Hf Hf Hf O O O O O O O O O Hf O O Hf Hf Hf Hf O O O O Hf O O O O O O O Ge O O O O O Ge O Ge O O O O Ge Ge Ge Ge O Ge O O Ge O O O Ge O O Ge Ge O O O", "tags": "000101011001010100111011011100010111100000010000100101010111101011000101121212111112222212121112122222221121222112121211212212111121221211222111111111111111111111111111111111111111", "positions_angstrom": [[7.743, 0.365, 5.384], [9.655, 6.299, 8.003], [7.18, 1.645, 6.259], [7.52, 10.303, 11.455], [1.966, 5.513, 5.586], [2.831, 4.067, 9.526], [10.245, 7.582, 7.218], [2.425, 9.473, 10.138], [9.697, 0.832, 10.005], [6.762, 8.245, 5.19], [7.498, 1.3, 7.837], [9.546, 3.273, 9.082], [8.402, 5.485, 7.352], [9.155, 2.154, 15.586], [0.429, 5.288, 7.924], [1.191, 2.318, 12.252], [3.124, 0.401, 6.61], [3.268, 7.054, 7.348], [10.339, 10.437, 11.186], [3.479, 5.224, 10.451], [6.893, 9.427, 12.681], [9.973, 4.476, 5.633], [5.551, 1.688, 13.987], [4.861, 0.704, 12.861], [5.882, 6.712, 7.177], [2.685, 7.351, 12.114], [6.834, 1.193, 14.846], [7.093, 9.951, 9.94], [1.796, 0.036, 7.48], [5.55, 1.588, 6.06], [4.544, 6.226, 7.935], [0.879, 9.385, 10.616], [3.195, 3.532, 8.027], [9.152, 6.141, 9.578], [3.922, 1.307, 11.644], [2.805, 2.212, 12.383], [4.972, 2.086, 10.68], [1.057, 1.199, 8.375], [6.973, 10.341, 8.386], [4.412, 6.795, 5.05], [4.245, 4.676, 7.553], [9.366, 8.758, 5.198], [4.045, 2.17, 8.136], [3.232, 8.349, 10.949], [7.913, 9.271, 5.779], [8.308, 4.665, 5.955], [7.144, 5.593, 5.151], [2.264, 9.379, 8.526], [0.9, 2.699, 10.694], [2.872, 6.86, 5.771], [5.365, 10.351, 8.028], [4.44, 6.226, 9.554], [7.734, 9.245, 7.427], [2.285, 6.022, 11.239], [6.051, 6.814, 5.565], [3.136, 0.339, 10.625], [7.751, 3.126, 5.929], [7.654, 1.837, 16.136], [9.036, 9.668, 11.755], [0.468, 0.842, 12.353], [1.436, 8.06, 12.887], [1.903, 3.441, 7.015], [6.015, 3.036, 13.109], [0.908, 4.65, 6.492], [4.433, 4.618, 11.628], [2.511, 3.927, 20.309], [0.64, 10.018, 6.509], [0.274, 8.526, 6.018], [4.538, 0.976, 7.178], [0.097, 2.061, 9.432], [1.712, 7.989, 5.38], [0.642, 3.286, 13.396], [8.662, 7.121, 12.815], [2.24, 5.75, 23.128], [10.033, 2.447, 20.747], [10.213, 2.255, 22.922], [8.778, 7.363, 20.76], [2.241, 9.251, 23.131], [4.907, 2.317, 20.837], [4.743, 5.701, 20.89], [6.121, 0.535, 21.301], [6.088, 4.801, 17.413], [0.218, 6.174, 19.217], [3.706, 9.249, 24.529], [6.371, 0.506, 23.427], [7.486, 2.258, 23.13], [4.958, 5.756, 22.945], [6.371, 7.504, 23.427], [8.776, 4.875, 14.544], [5.001, 0.503, 24.902], [2.82, 5.398, 19.682], [7.817, 4.006, 24.946], [9.891, 9.358, 20.713], [3.67, 3.968, 21.446], [1.142, 3.802, 21.177], [7.483, 9.256, 23.132], [6.016, 9.274, 19.458], [3.706, 2.249, 24.529], [8.963, 2.254, 24.51], [10.255, 7.505, 24.876], [7.815, 0.507, 24.944], [10.212, 5.754, 22.922], [3.705, 5.75, 24.527], [4.958, 9.255, 22.946], [0.744, 7.343, 21.307], [8.909, 9.291, 16.911], [2.558, 7.499, 24.945], [9.237, 4.361, 20.725], [2.558, 4.0, 24.945], [5.002, 7.501, 24.902], [1.126, 0.5, 23.41], [6.08, 4.049, 21.309], [2.114, 7.49, 19.602], [1.126, 3.999, 23.407], [8.783, 0.766, 20.61], [2.558, 0.499, 24.95], [2.065, 0.567, 19.648], [8.963, 5.753, 24.509], [10.218, 3.697, 15.128], [3.578, 7.452, 21.035], [10.257, 4.001, 24.878], [6.045, 2.078, 19.202], [10.254, 0.504, 24.877], [5.002, 4.003, 24.903], [4.625, 8.85, 15.936], [4.959, 2.256, 22.946], [2.913, 7.393, 17.775], [6.109, 7.412, 21.247], [4.605, 9.302, 20.884], [5.694, 5.967, 19.08], [2.241, 2.248, 23.131], [7.165, 7.475, 19.435], [1.126, 7.501, 23.407], [8.962, 9.254, 24.51], [7.149, 0.467, 19.419], [7.485, 5.755, 23.13], [10.474, 0.064, 16.726], [0.788, 9.22, 19.394], [7.816, 7.504, 24.944], [6.371, 4.005, 23.428], [10.211, 9.254, 22.922], [3.598, 0.636, 21.029], [8.605, 9.259, 19.029], [3.181, 9.314, 19.467], [7.468, 8.599, 15.161], [4.276, 4.008, 17.081], [0.818, 0.485, 21.297], [8.068, 5.504, 13.108], [8.045, 5.8, 18.226], [1.828, 2.558, 15.964], [2.64, 10.477, 17.216], [1.708, 0.137, 14.5], [0.509, 1.902, 19.177], [1.453, 0.767, 16.13], [7.044, 8.228, 17.481], [8.251, 8.634, 13.539], [9.746, 9.172, 14.428], [9.811, 7.576, 16.982], [5.872, 6.176, 16.016], [7.718, 0.648, 17.284], [1.022, 9.017, 14.286], [8.705, 4.486, 10.104], [6.08, 7.897, 16.084], [4.639, 5.33, 13.232], [10.494, 4.782, 16.763], [9.941, 5.985, 20.928], [4.408, 1.955, 15.096], [8.846, 4.51, 11.862], [3.032, 8.728, 16.711], [7.01, 3.888, 10.153], [7.035, 3.23, 16.666], [3.866, 6.927, 13.146], [9.739, 5.999, 17.727], [3.022, 2.576, 19.536], [3.594, 4.532, 14.41], [3.519, 3.316, 15.693], [6.413, 2.769, 11.367], [6.341, 5.758, 13.276], [7.515, 1.4, 11.652], [1.788, 8.184, 15.591]]}, "structure_after_r2SCAN": {"cell_angstrom": [10.5, 10.5, 30.0], "elements": "O Si Si Si O O O Si O O O O O O O Si O O Si Si O O Si O O Si O O Si O Si O Si O Si O O O Si O O O O O Si Si O O O Si O O O O Si O O Si O O O O O Si O Si O Si Si Si O O O O Hf O O O Hf Hf O Hf O Hf Hf O O Hf O O O O Hf O O O O Hf Hf O O O Hf O O Hf O O O O Hf O Hf Hf O O Hf Hf Hf O O O O O O O O O Hf O O Hf Hf Hf Hf O O O O Hf O O O O O O O Ge O O O O O Ge O Ge O O O O Ge Ge Ge Ge O Ge O O Ge O O O Ge O O Ge Ge O O O", "tags": "000101011001010100111011011100010111100000010000100101010111101011000101121212111112222212121112122222221121222112121211212212111121221211222111111111111111111111111111111111111111", "positions_angstrom": [[7.743, 0.365, 5.384], [9.655, 6.299, 8.003], [7.18, 1.645, 6.259], [7.58, 10.246, 11.446], [1.966, 5.513, 5.586], [2.866, 4.046, 9.531], [10.245, 7.582, 7.218], [2.49, 9.438, 10.133], [9.749, 0.817, 10.035], [6.762, 8.245, 5.19], [7.498, 1.3, 7.837], [9.594, 3.258, 9.064], [8.402, 5.485, 7.352], [9.38, 1.969, 15.411], [0.429, 5.288, 7.924], [1.328, 2.304, 12.212], [3.124, 0.401, 6.61], [3.268, 7.054, 7.348], [10.423, 10.446, 11.215], [3.569, 5.171, 10.454], [7.002, 9.299, 12.63], [9.973, 4.476, 5.633], [5.711, 1.585, 13.929], [4.989, 0.631, 12.792], [5.882, 6.712, 7.177], [2.828, 7.295, 12.092], [7.018, 1.052, 14.719], [7.143, 9.918, 9.924], [1.796, 0.036, 7.48], [5.55, 1.588, 6.06], [4.544, 6.226, 7.935], [0.961, 9.389, 10.656], [3.195, 3.532, 8.027], [9.168, 6.137, 9.573], [4.046, 1.248, 11.592], [2.935, 2.164, 12.316], [5.09, 2.026, 10.62], [1.057, 1.199, 8.375], [6.973, 10.341, 8.386], [4.412, 6.795, 5.05], [4.245, 4.676, 7.553], [9.366, 8.758, 5.198], [4.045, 2.17, 8.136], [3.309, 8.292, 10.89], [7.913, 9.271, 5.779], [8.308, 4.665, 5.955], [7.144, 5.593, 5.151], [2.264, 9.379, 8.526], [0.975, 2.677, 10.666], [2.872, 6.86, 5.771], [5.365, 10.351, 8.028], [4.49, 6.2, 9.548], [7.734, 9.245, 7.427], [2.391, 5.959, 11.257], [6.051, 6.814, 5.565], [3.248, 0.286, 10.58], [7.751, 3.126, 5.929], [7.892, 1.648, 15.998], [9.128, 9.649, 11.772], [0.555, 0.859, 12.368], [1.596, 8.01, 12.857], [1.903, 3.441, 7.015], [6.127, 2.969, 13.077], [0.908, 4.65, 6.492], [4.557, 4.548, 11.586], [2.944, 3.712, 20.166], [0.64, 10.018, 6.509], [0.274, 8.526, 6.018], [4.538, 0.976, 7.178], [0.126, 2.049, 9.441], [1.712, 7.989, 5.38], [0.847, 3.325, 13.33], [8.86, 7.043, 12.752], [2.681, 5.537, 22.987], [10.475, 2.239, 20.598], [10.654, 2.042, 22.78], [9.215, 7.176, 20.618], [2.682, 9.037, 22.99], [5.329, 2.111, 20.703], [5.158, 5.49, 20.767], [6.55, 0.332, 21.163], [6.426, 4.665, 17.281], [0.62, 6.001, 19.063], [4.147, 9.036, 24.387], [6.812, 0.293, 23.286], [7.927, 2.044, 22.988], [5.399, 5.542, 22.803], [6.812, 7.291, 23.286], [8.912, 4.773, 14.516], [5.442, 0.29, 24.76], [3.235, 5.19, 19.552], [8.258, 3.793, 24.804], [10.306, 9.181, 20.575], [4.092, 3.756, 21.314], [1.584, 3.564, 21.036], [7.924, 9.043, 22.991], [6.429, 9.072, 19.347], [4.147, 2.036, 24.388], [9.404, 2.041, 24.368], [10.696, 7.292, 24.735], [8.256, 0.294, 24.803], [10.653, 5.54, 22.78], [4.146, 5.536, 24.385], [5.399, 9.042, 22.804], [1.189, 7.108, 21.168], [9.221, 9.118, 16.769], [2.999, 7.286, 24.804], [9.687, 4.163, 20.573], [2.999, 3.786, 24.803], [5.443, 7.288, 24.761], [1.568, 0.286, 23.268], [6.504, 3.842, 21.148], [2.53, 7.278, 19.477], [1.567, 3.786, 23.266], [9.213, 0.569, 20.456], [2.999, 0.286, 24.808], [2.496, 0.36, 19.501], [9.404, 5.54, 24.368], [10.377, 3.58, 15.038], [3.997, 7.252, 20.9], [10.698, 3.788, 24.736], [6.453, 1.871, 19.064], [10.695, 0.291, 24.736], [5.443, 3.79, 24.762], [4.928, 8.741, 15.892], [5.4, 2.043, 22.805], [3.228, 7.179, 17.604], [6.54, 7.19, 21.115], [5.014, 9.096, 20.751], [6.073, 5.794, 18.945], [2.682, 2.035, 22.99], [7.572, 7.276, 19.32], [1.567, 7.287, 23.266], [9.403, 9.041, 24.368], [7.551, 0.265, 19.3], [7.926, 5.542, 22.989], [10.771, -0.077, 16.64], [1.206, 9.004, 19.275], [8.257, 7.291, 24.802], [6.812, 3.792, 23.286], [10.652, 9.041, 22.78], [4.016, 0.418, 20.891], [8.996, 9.067, 18.887], [3.62, 9.097, 19.288], [7.708, 8.486, 15.062], [4.585, 3.916, 17.001], [1.238, 0.292, 21.146], [8.242, 5.446, 13.086], [8.425, 5.615, 18.101], [2.082, 2.463, 15.92], [2.938, 10.354, 17.146], [1.944, 0.084, 14.433], [0.945, 1.689, 19.017], [1.734, 0.679, 16.09], [7.39, 8.024, 17.37], [8.453, 8.578, 13.443], [9.954, 9.102, 14.37], [10.142, 7.408, 16.814], [6.178, 6.036, 15.879], [8.0, 0.445, 17.12], [1.236, 8.972, 14.265], [8.771, 4.467, 10.096], [6.362, 7.758, 16.01], [4.81, 5.271, 13.188], [10.815, 4.621, 16.632], [10.369, 5.79, 20.795], [4.602, 1.855, 15.059], [8.989, 4.433, 11.833], [3.326, 8.596, 16.643], [7.089, 3.864, 10.14], [7.31, 3.049, 16.54], [4.05, 6.873, 13.072], [10.11, 5.857, 17.606], [3.464, 2.367, 19.39], [3.794, 4.462, 14.372], [3.748, 3.24, 15.658], [6.508, 2.721, 11.339], [6.51, 5.693, 13.138], [7.598, 1.343, 11.632], [2.083, 8.112, 15.498]]}, "run_times": ["melt and quench of 2 cells with the learned potential PET-MAD, 64 runs (180 atoms): 3,212 to 9,440 s each on 4 vCPUs (AMD EPYC, Intel Xeon).", "r²SCAN relaxation, 128 runs (180 atoms): 86 to 940 s each on 16 vCPUs (AMD EPYC, Intel Xeon).", "HSE06 single point, 4 runs (180 atoms): 495 to 1,134 s each on 16 vCPUs (AMD EPYC)."]}